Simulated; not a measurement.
{"film": "amorphous GeS₂", "guest": "Rb", "method": "Plane-wave PAW DFT in our DFT code, at Γ, in fixed periodic cells with one added atom of the guest. Many starts were proposed by a learned potential, and r²SCAN found every structure here, with a cutoff of 330 eV, coarse grids and a held total spin. Energies are single points at those structures, with a free spin and the program's search for lower electronic states, in r²SCAN, r²SCAN+rVV10 and PBEsol at 570 eV, and in HSE06 and DD-PBE0 at 510 eV. (The cutoffs are smooth, and the program's warnings quote their upper ends, 10% higher.) Another method may prefer another site, spin or path than r²SCAN's. DD-PBE0 is PBE0 with 1/ε∞ of exact exchange, here 0.23. A full shell with a wide gap was tested for a magnetic state only in r²SCAN. There is no spin–orbit coupling, and no thermal or zero-point term. A cell's highest filled and lowest empty Kohn–Sham levels are given where they lie at the guest, shifted for its images, which can put them outside the gap.", "cells": "The film is modelled by 6 periodic cells, with no surface, which were chosen from 10 for a low energy and a wide gap. First a learned NEP potential quenched them from the melt at a median rate of about 0.5 K/ps under 0.3 GPa, and the learned PET-MAD-S 1.6 annealed those. r²SCAN, in an earlier build of our DFT code, then aged each by keeping whichever of over 100 local disturbances lowered it, and r²SCAN+rVV10 relaxed it to zero stress. This record uses 2 of them. ", "check_against_measurements": "We found no measured energy of solution or charge level to check these against. In As₂Se₃, cells with Cu, Ag or Au are stablest at −1 at mid-gap, while tracers of all three drift as about +1 in the real glass. In HSE06, +1 lies under 0.1 eV higher (4% of the gap or less). The guest's Bader charge is nearly the same at both, so the glass holds the two further electrons. Ten ions' bonds in silica, two silicate glasses and As₂Se₃ were a mean of 3.7% from those in X-ray absorption, and mostly too long, which missed our mark of 3%. The measured ions have compensating charges nearby, which these lack, and six are in a glass of another composition.", "known_errors": "Cells scatter by a median 0.14 eV, and in 10 trials another seed's first search moved the stablest energy by a mean of 0.15 eV (each about 6% of a typical one), and at worst by 0.65 eV. In cells four times as large, 9 energies at charge +1 moved by a mean of 0.02 eV (about 1%), 16 at +2 by 0.10 eV (2%), and 10 at higher charges by 0.25 eV (5%), and at worst by 0.53 eV. About a tenth of charged sites have a potential that is centred away from the guest, and can be further off. VASP's r²SCAN, at the same structures, differed from 21 energies of solution by a mean of 0.04 eV (1.5%). A search twice as hard found a site over 0.1 eV lower for 16 of 81 charges, and ended that much higher for 3. Real films have rarer and deeper sites, and other defects, than a few small cells do, and their density may differ.", "film_alone": {"atoms_in_a_cell": {"Ge": 34, "S": 68}, "density_g_per_cm3": 2.77, "r²SCAN_permittivity_at_Γ_as_a_median_of_three_cells": {"static": 6.29, "optical": 4.33}, "flaws_summed_over_these_cells": {"Ge with 2 bonds": 3, "Ge with 3 bonds": 2}}, "definitions": "An energy of solution is that of moving one atom from its own crystal (bcc Rb, relaxed in each semilocal method on a dense mesh), or from the vacuum, to the lowest site found in a cell. Any electrons go to or from the middle of that method's gap. A real contact sets another Fermi level, and each eV higher adds the charge × 1 eV, so a negative energy needn't mean that the metal dissolves. A charge is the whole cell's, and needn't be the guest's oxidation state. Its images are corrected by Kumagai and Oba's scheme. Charges from 0 to +1 were tried. A learned potential relaxed over 100 starts in a cell, in its voids and its bonds, and at each charge r²SCAN relaxed the lowest few and some others. The guest replaces no atom, so a slow reaction with the film could end lower. A charge has values only if r²SCAN leaves no loose electron, hole or spin in the film in at least half of the cells, though the film's own bonds may take up or give a pair of electrons. A level under 0 or over the gap lies in a band. Two of the film's atoms count as bonded up to 0.33 Å over their covalent radii's sum, unless both are Si, Ge, B or P and they share two or more N, O or C neighbours. A bond is listed as broken or made only if their distance also changes by over 0.5 Å, and a metal's contacts with metals, Si or Ge aren't listed.", "stablest_charge_at_mid-gap": {"r²SCAN": "+1", "r²SCAN+rVV10": "+1", "PBEsol": "+1", "HSE06": "+1", "DD-PBE0": "+1"}, "its_mean_energy_of_solution_eV": {"from_its_crystal": {"r²SCAN": -2.53, "r²SCAN+rVV10": -2.73, "PBEsol": -2.35}, "from_the_free_atom": {"r²SCAN": -3.27, "r²SCAN+rVV10": -3.55, "PBEsol": -3.18, "HSE06": -3.08, "DD-PBE0": -3.08}}, "references'_moments_μB": {"the_free_atom": 1.0}, "methods_agree_on": {"the_sign_from_its_crystal": true, "the_sign_from_the_free_atom": true}, "by_charge": {"+1": {"mean_from_its_crystal_eV": {"r²SCAN": -2.53, "r²SCAN+rVV10": -2.73, "PBEsol": -2.35}, "mean_from_the_free_atom_eV": {"r²SCAN": -3.27, "r²SCAN+rVV10": -3.55, "PBEsol": -3.18, "HSE06": -3.08, "DD-PBE0": -3.08}, "r²SCAN_lowest_sites": {"cell 1": {"from_its_crystal_eV": -2.37, "charge_correction_in_that_eV": 0.25, "film's_bonds_changed": "none", "neighbours_Å": "S 3.25, S 3.35, S 3.36, S 3.44, S 3.46, S 3.49, S 3.50, S 3.53", "guest's_Bader_charge_e": 0.85, "cell's_moment_μB": 0, "atoms_within_3.6_Å_of_the_guest_xyz": "S -0.76 -0.59 3.11; S 1.84 0.46 -2.76; S -3.07 1.09 0.83; S 0.29 3.24 -1.13; S 2.67 0.79 2.05; S 2.26 -2.66 0.01; S -0.30 -2.57 -2.35; S -0.24 2.51 2.47"}, "cell 2": {"from_its_crystal_eV": -2.69, "charge_correction_in_that_eV": 0.24, "film's_bonds_changed": {"broken": {"Ge–S": 1}, "made": {"Ge–S": 1}}, "neighbours_Å": "S 3.38, S 3.45, S 3.47, S 3.51, S 3.55, S 3.57, S 3.59, S 3.66", "guest's_Bader_charge_e": 0.88, "cell's_moment_μB": 0, "atoms_within_3.6_Å_of_the_guest_xyz": "S -1.79 -2.00 -2.06; S 0.03 1.96 2.84; S 1.34 -2.33 2.20; S -0.69 1.92 -2.86; S -3.54 0.09 0.16; S 3.31 0.28 1.30; S 2.90 -0.90 -1.91"}}}}, "charges_with_no_value": {"0": "In r²SCAN a hole lies in the film, or in a new bond between its anions, in most or all of the cells."}, "doubts": ["Some of these results are doubtful; see the notes after them."], "notes_on_the_results": {"doubts": ["The search found the cell lower at mid-gap at charge 0, which has no value.", "At charge +1 in cell 2, the guest binds to or undoes a flaw of the cell's own (Ge with 3 bonds), which may hold some of the charge, and may be rarer in a real film.", "At charge +1 in cell 2, the film ends 0.37 eV lower in r²SCAN once the guest is taken out again, and that gain isn't counted."]}, "run_times": ["the guest's starting places, by geometry alone, 2 runs: 12 to 17 s each on 4 vCPUs (AMD EPYC 9755).", "relaxations with a learned potential, and not DFT, 8 runs (103 atoms): 4 to 19 s each on one shared H100.", "relaxations at each charge, in r²SCAN at the searches' cutoff, in our DFT code, 2 runs (103 atoms): 34 to 53 s each on one H100.", "single points in r²SCAN, then r²SCAN+rVV10, then PBEsol, with the search for lower states, in our DFT code, 6 runs (102 to 103 atoms): 80 to 794 s each on 8 vCPUs (AMD EPYC, AMD EPYC 9755).", "single points in HSE06, then DD-PBE0, with the search for lower states, in our DFT code, 2 runs (102 atoms): 15 to 22 s each on one H200.", "relaxations at each charge, in r²SCAN at the searches' cutoff, in our DFT code (103 atoms): 248 s on 4 vCPUs (AMD EPYC 9755).", "single points in HSE06, then DD-PBE0, with the search for lower states, in our DFT code, 4 runs (103 atoms): 20 to 38 s each on one H100.", "relaxations of the film with the guest taken out, in r²SCAN at the searches' cutoff, in our DFT code, 2 runs (102 atoms): 378 to 409 s each on 4 vCPUs (AMD EPYC 9755).", "single points in r²SCAN, with the search for lower states, in our DFT code, 2 runs (102 atoms): 134 to 195 s each on 8 vCPUs (AMD EPYC 9755).", "the free atom in r²SCAN, in our DFT code (1 atoms): 24 s on 8 vCPUs (AMD EPYC).", "the free atom in r²SCAN+rVV10, in our DFT code (1 atoms): 31 s on 8 vCPUs (AMD EPYC).", "the free atom in PBEsol, in our DFT code (1 atoms): 10 s on 8 vCPUs (AMD EPYC).", "the free atom in HSE06, in our DFT code (1 atoms): 27 s on 8 vCPUs (AMD EPYC).", "the free atom in DD-PBE0, in our DFT code (1 atoms): 44 s on 8 vCPUs (AMD EPYC 9755).", "the guest's own crystal, relaxed in r²SCAN, in our DFT code (1 atoms): 12 s on 8 vCPUs (AMD EPYC).", "the guest's own crystal, relaxed in r²SCAN+rVV10, in our DFT code (1 atoms): 15 s on 8 vCPUs (AMD EPYC).", "the guest's own crystal, relaxed in PBEsol, in our DFT code (1 atoms): 9 s on 8 vCPUs (AMD EPYC)."]}